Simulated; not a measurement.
{"series": "Au on Pb's site in different crystals", "what_changes": "the host, in order of its band gap", "about": "These values are gathered from the members' own records, and the series may have further members that aren't given here. A pair of members is compared in the methods that have both. The methods disagree on it if two put it in opposite orders, each by more than any stated margin, and it's otherwise too close to tell if one is within that margin. Signs are counted likewise. A percentage is null where the mean size is within the margin. Agreement between methods doesn't show that they're right.", "quantities": [{"quantity": "the donor level, at which it stops being positive, in eV below the conduction-band bottom", "methods_and_checks": ["Each member is one guest atom in a supercell at one k-point, corrected for the cell's size, and usually by a larger cell in r²SCAN, which in narrow gaps has four. With VASP its structures were searched for in PBEsol and relaxed in r²SCAN, with rVV10 where that is named. The hybrids HSE06 and DD-RSH-CAM, in our DFT code, start mainly from those and from each other's, and r²SCAN's levels are set against HSE06's band edges, so the three aren't independent. Spin–orbit coupling is left out. Where an element has several sites, members may be on different ones. A value that isn't settled is left out, and the members' own records have further doubts. On 104 measured levels r²SCAN was 14% of the gap off on average, which passed our mark. It missed on 3d metals on a site and in Ge. On 105 measured levels HSE06 was 13% of the gap off on average, which passed our mark. It missed on 3d metals on a site, on interstitials and in Ge. On 98 measured levels DD-RSH-CAM was 16% of the gap off on average, which passed our mark. It missed on 3d metals on a site, on interstitials, in Ge, on single acceptors, on interstitial hydrogen and on 3d metals. The tests of the method as it's run here weren't blind: the calculation, and our rules for which values count, were refined after results on those cases had been seen, though nothing was fitted to them. In earlier blind tests against measurement, all three passed our mark on hydrogen and missed it on single donors, and r²SCAN passed it on 3d metals and missed it on single acceptors. A level in the gap is never negative, so the tally of signs says nothing here."], "members": [{"member": "PbSe (Fm-3m)", "note": "None was found in each method."}, {"member": "PbS (Fm-3m)", "note": "None was found in each method."}, {"member": "PbTiO3 (P4mm)", "note": "It is (+1/−1) in each method.", "r²SCAN": 1.86, "HSE06": 1.8, "DD-RSH-CAM": 2.46}, {"member": "PbZrO3 (Pbam)", "note": "It is (+1/−1) in r²SCAN and HSE06. It isn't settled in DD-RSH-CAM. The host is probably unstable at 0 K.", "r²SCAN": 2.56, "HSE06": 2.52}], "agreement": {"margin": 0.05, "all methods": {"on_each_member's_sign": {"agree": 2, "disagree": 0}, "on_each_pair's_order": {"agree": 1, "disagree": 0}}, "HSE06 against r²SCAN": {"on_each_member's_sign": {"agree": 2, "disagree": 0}, "on_each_pair's_order": {"agree": 1, "disagree": 0}, "mean_difference": -0.05, "mean_absolute_difference_as_percent_of_the_mean_size": 2.3, "mean_absolute_difference_in_changes_between_members_as_percent_of_their_mean_size": 2.9}}}, {"quantity": "the acceptor level, at which it turns negative, in eV above the valence-band top", "methods_and_checks": ["Each member is one guest atom in a supercell at one k-point, corrected for the cell's size, and usually by a larger cell in r²SCAN, which in narrow gaps has four. With VASP its structures were searched for in PBEsol and relaxed in r²SCAN, with rVV10 where that is named. The hybrids HSE06 and DD-RSH-CAM, in our DFT code, start mainly from those and from each other's, and r²SCAN's levels are set against HSE06's band edges, so the three aren't independent. Spin–orbit coupling is left out. Where an element has several sites, members may be on different ones. A value that isn't settled is left out, and the members' own records have further doubts. On 104 measured levels r²SCAN was 14% of the gap off on average, which passed our mark. It missed on 3d metals on a site and in Ge. On 105 measured levels HSE06 was 13% of the gap off on average, which passed our mark. It missed on 3d metals on a site, on interstitials and in Ge. On 98 measured levels DD-RSH-CAM was 16% of the gap off on average, which passed our mark. It missed on 3d metals on a site, on interstitials, in Ge, on single acceptors, on interstitial hydrogen and on 3d metals. The tests of the method as it's run here weren't blind: the calculation, and our rules for which values count, were refined after results on those cases had been seen, though nothing was fitted to them. In earlier blind tests against measurement, all three passed our mark on hydrogen and missed it on single donors, and r²SCAN passed it on 3d metals and missed it on single acceptors. A level in the gap is never negative, so the tally of signs says nothing here."], "members": [{"member": "PbSe (Fm-3m)", "note": "A hydrogen-like model gives it in each method.", "r²SCAN+rVV10": 0.0, "HSE06": 0.0, "DD-RSH-CAM": 0.0}, {"member": "PbS (Fm-3m)", "note": "A hydrogen-like model gives it in each method.", "r²SCAN+rVV10": 0.0, "HSE06": 0.0, "DD-RSH-CAM": 0.0}, {"member": "PbTiO3 (P4mm)", "note": "It is (+1/−1) in each method.", "r²SCAN": 1.19, "HSE06": 1.31, "DD-RSH-CAM": 1.4}, {"member": "PbZrO3 (Pbam)", "note": "It is (+1/−1) in r²SCAN and HSE06. It isn't settled in DD-RSH-CAM. The host is probably unstable at 0 K.", "r²SCAN": 1.29, "HSE06": 1.41}], "agreement": {"margin": 0.05, "all methods": {"on_each_member's_sign": {"agree": 2, "disagree": 0, "too_close_to_tell": 2}, "on_each_pair's_order": {"agree": 3, "disagree": 0, "too_close_to_tell": 1}}, "DD-RSH-CAM against HSE06": {"on_each_member's_sign": {"agree": 1, "disagree": 0, "too_close_to_tell": 2}, "on_each_pair's_order": {"agree": 2, "disagree": 0, "too_close_to_tell": 1}, "mean_difference": 0.03, "mean_absolute_difference_as_percent_of_the_mean_size": 6.9, "mean_absolute_difference_in_changes_between_members_as_percent_of_their_mean_size": 6.9}, "r²SCAN+rVV10 against HSE06": {"on_each_member's_sign": {"agree": 0, "disagree": 0, "too_close_to_tell": 2}, "on_each_pair's_order": {"agree": 0, "disagree": 0, "too_close_to_tell": 1}, "mean_difference": 0.0, "mean_absolute_difference_as_percent_of_the_mean_size": null, "mean_absolute_difference_in_changes_between_members_as_percent_of_their_mean_size": null}, "r²SCAN against HSE06": {"on_each_member's_sign": {"agree": 2, "disagree": 0}, "on_each_pair's_order": {"agree": 1, "disagree": 0}, "mean_difference": -0.12, "mean_absolute_difference_as_percent_of_the_mean_size": 8.8, "mean_absolute_difference_in_changes_between_members_as_percent_of_their_mean_size": 0.0}}}, {"quantity": "formation energy from the elements at 0 K, with the Fermi level in mid-gap, in eV", "methods_and_checks": ["The guest comes from its element at 0 K, and any atom that it replaces returns to its own, so no compound limits their chemical potentials. The Fermi level is in the middle of HSE06's gap, and each method has its own lowest charge there. The elements have r²SCAN's structures and magnetic orders in each method, but for weak moments and moves worth under 0.05 eV, and any change that r²SCAN found in a larger supercell is added in each. Unless it's noted otherwise, the r²SCAN and rev-vdW-DF2 values are VASP's, shifted by our DFT code's difference from it on single points in r²SCAN. The HSE06 value comes from the same code and supercells as its levels, with no dispersion forces. The rev-vdW-DF2 value comes from single points in VASP on r²SCAN's structures and spins, at each charge within 0.5 eV of the lowest in r²SCAN. HSE06's and rev-vdW-DF2's formation energies haven't been checked against measurements."], "members": [{"member": "PbSe (Fm-3m)", "r²SCAN+rVV10": 1.8, "HSE06": 1.49, "rev-vdW-DF2": 1.72}, {"member": "PbS (Fm-3m)", "r²SCAN+rVV10": 1.71, "HSE06": 1.38, "rev-vdW-DF2": 1.64}, {"member": "PbTiO3 (P4mm)", "r²SCAN": 3.8, "HSE06": 3.58, "rev-vdW-DF2": 3.68}, {"member": "PbZrO3 (Pbam)", "note": "The host is probably unstable at 0 K.", "r²SCAN": 3.03, "HSE06": 2.88, "rev-vdW-DF2": 2.87}], "agreement": {"margin": 0.1, "all methods": {"on_each_member's_sign": {"agree": 4, "disagree": 0}, "on_each_pair's_order": {"agree": 5, "disagree": 0, "too_close_to_tell": 1}}, "rev-vdW-DF2 against HSE06": {"on_each_member's_sign": {"agree": 4, "disagree": 0}, "on_each_pair's_order": {"agree": 5, "disagree": 0, "too_close_to_tell": 1}, "mean_difference": 0.145, "mean_absolute_difference_as_percent_of_the_mean_size": 6.4, "mean_absolute_difference_in_changes_between_members_as_percent_of_their_mean_size": 11.8}, "r²SCAN+rVV10 against HSE06": {"on_each_member's_sign": {"agree": 2, "disagree": 0}, "on_each_pair's_order": {"agree": 0, "disagree": 0, "too_close_to_tell": 1}, "mean_difference": 0.32, "mean_absolute_difference_as_percent_of_the_mean_size": 22.3, "mean_absolute_difference_in_changes_between_members_as_percent_of_their_mean_size": 18.2}, "r²SCAN against HSE06": {"on_each_member's_sign": {"agree": 2, "disagree": 0}, "on_each_pair's_order": {"agree": 1, "disagree": 0}, "mean_difference": 0.185, "mean_absolute_difference_as_percent_of_the_mean_size": 5.7, "mean_absolute_difference_in_changes_between_members_as_percent_of_their_mean_size": 10.0}}}]}